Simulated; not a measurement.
{"formula": "Ca4Sb2O", "space_group": "I4/mmm", "property": "pair of antisites", "of": {"defect": "Ca and Sb on each other's sites", "charge": 0}, "method": {"name": "r²SCAN+rVV10 supercell, relaxed in a fixed cell", "program": "dft", "known_error": "It wasn't checked against measurement; in our tests larger cells changed it by up to 0.52 eV, and may change it by more where the two atoms aren't neighbours or leave their sites."}, "notes": ["Two nearby atoms of unlike elements, from among Ca and Sb, were exchanged in a supercell of 63 atoms that repeats every 12.8 Å, and all atoms were relaxed in the fixed cell.", "Only the neutral defect was calculated, though in a crystal with a gap a charged one may cost less.", "An element's sites are numbered in the order in which the structure lists them.", "The values leave out spin–orbit coupling.", "The remaining notes are on the crystal's structure and ground state.", "The gap in r²SCAN+rVV10 is typically 20 to 30% too narrow, by our tests.", "With spin–orbit coupling a gap in r²SCAN+rVV10 is usually too narrow, so it needn't be nearer the real one than the gap without."], "structure": {"cell": {"a": 4.668, "c": 16.212}, "sites": [["Ca", "4c", 0, 0.5, 0], ["Ca", "4e", 0, 0, 0.1651], ["Sb", "4e", 0, 0, 0.3607], ["O", "2a", 0, 0, 0]], "relaxed_in": "r²SCAN+rVV10", "starting_structure": "a measured one from the Crystallography Open Database"}, "values": {"energy_to_exchange_two_nearby_atoms_eV": 8.02}, "ground_state": {"method": "r²SCAN+rVV10", "program": "dft", "energy_above_hull_meV_per_atom": 0, "magnetic_order": "none"}, "notes_on_the_results": {"notes": ["The cheapest pair that stays exchanged is Ca2–Sb (3.17 Å), whose exchange takes 8.02 eV.", "The mean distance to the atoms that were nearest to each site goes from 2.68 to 3.07 Å with Sb on Ca2's site (1 O) and from 3.27 to 3.53 Å with Ca on Sb's site (8 Ca and 1 Sb, which end at 2.89 to 3.70 Å). Those atoms are each site's nearest before the swap, and needn't be so afterwards. The only distance that shortens by 0.4 Å or more, to under 3.6 Å, is Ca–O, from 2.68 to 2.15 Å. In all, 1 Ca and 1 O move by 0.6 to 0.7 Å.", "It has a moment of 2.00 μB. The crystal's gap in r²SCAN+rVV10 is 1.23 eV, and the swap leaves 1.0 electrons in it, about 0.6 eV above the valence band, and 2.0 electrons in levels about 0.3 eV under the conduction band. In so small a cell, the swap's energy can lie 0.5 eV from a lone one's.", "A learned potential (PET-OMat) gave DFT its first guesses, and found no other low minimum by pushing the atoms around this pair, leaving aside any in which it goes back. Also relaxed: Ca1–Sb (5.69 Å), 2.06 eV higher. Ca1–Sb (3.25 Å) and Ca2–Sb (3.33 Å) don't count, since on relaxing one of the two atoms goes back to its own site. But the exchange of Ca1–Sb (3.25 Å) then leaves another defect, with an atom of Ca 2.6 Å from the nearest Ca site. That takes only about 3.1 eV, on the relaxation's k-points and with no further check, so the crystal may disorder more easily than its swap suggests. A further pair was relaxed only with that potential, which can't rule out Ca1–Sb (6.30 Å)."]}, "run_times": {"this_property": ["The learned potential PET-OMat, relaxations of a supercell with an antisite pair, 2 runs (63 atoms): 48 s (3 defect positions) and 64 s (2 defect positions) on 16 vCPUs (Intel Xeon).", "r²SCAN+rVV10 relaxation in a fixed cell, 7 runs (63 atoms, 4 k-points): from 27 s (5 steps) to 1.8 min (22 steps) on 16 vCPUs (AMD EPYC), summing to 7.1 min.", "r²SCAN+rVV10 single point, 12 runs (63 atoms): from 28 s to 2.9 min (both of those: 4 k-points, spin-polarised) on 16 vCPUs (AMD EPYC), summing to 13 min.", "r²SCAN+rVV10 single point (7 atoms, 144 k-points): 9 s on 4 vCPUs (AMD EPYC).", "Together these used 5.9 vCPU-hours.", "Its runs, timed or not, include those on the perfect crystal."]}}